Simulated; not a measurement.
{"formula": "HfTiMnRh", "space_group": "F-43m", "property": "plasma frequency and Fermi velocity", "method": {"name": "r²SCAN", "program": "The DFT code and BoltzTraP2 26.3.1", "known_error": "In our tests on 28 metals, its plasma frequencies missed the measured ones by 13% in the median and were mostly too high, most of all in the magnets Fe and FeSn, at 1.7 and 2.6 times the measured."}, "notes": ["BoltzTraP2 interpolated the bands from 752 irreducible k-points. The sums over the Fermi surface are at 300 K, without spin–orbit coupling. The plasma frequency is Drude's, unscreened. All electrons are taken to have one mean free path λ, which isn't calculated. Correlations that make electrons heavier are left out."], "structure": {"cell": {"a": 6.232}, "sites": [["Hf", "4a", 0, 0, 0], ["Ti", "4b", 0.5, 0.5, 0.5], ["Mn", "4c", 0.25, 0.25, 0.25], ["Rh", "4d", 0.75, 0.75, 0.75]], "relaxed_in": "r²SCAN", "starting_structure": "a calculated one from the Alexandria database"}, "values": {"plasma_frequency_eV": 2.44, "rms_fermi_velocity_1e5_m_per_s": 3.96, "resistivity_times_mean_free_path_1e-16_ohm_m2": 35.4}, "ground_state": {"method": "r²SCAN", "program": "dft", "energy_above_hull_meV_per_atom": 90, "magnetic_order": "none"}, "notes_on_the_results": {"notes": ["On their own k-mesh, these sums have 0.22 states per eV and atom at the Fermi level."]}, "run_times": {"this_property": ["r²SCAN single point with band energies, 7 runs (4 atoms, 9×9×9 k-mesh): from 10 s (bands at 56 k-points) to 28 s (bands at 752 k-points) on 4 vCPUs (Intel Xeon), summing to 2.4 min.", "BoltzTraP2, band interpolation and Boltzmann transport, 4 runs (4 atoms, 4 bands): from 4 s (56 irreducible k-points) to 9 s (752 irreducible k-points) on 4 vCPUs (AMD EPYC), summing to 23 s.", "Together these used 11 vCPU-minutes."]}}